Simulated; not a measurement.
{"property": "how strain changes a hop's barrier", "host": "hexagonal La2O3", "formula": "La2O3", "defect": "an interstitial Br", "symbol": "Br_i", "method": "Plane-wave PAW DFT, in a supercell of 120 sites with one k-point away from Γ, Gaussian smearing of 0.01 eV and no symmetry, at 0 K and without vibrations, dispersion or spin–orbit coupling. The starts are the lowest form and the highest saddle of the lowest path for long-range travel that a search with elastic bands had found in r²SCAN, without strain and with an older build. r²SCAN relaxed the atoms to 0.005 eV/Å without strain, and to 0.01 at each strain of the series. The saddle, to twice those forces, came from a minimum-mode search that tested its curvature and order once but not its ends, and was mostly followed by relaxations across that mode and our own Newton steps along it. HSE06 and PBEsol each moved the atoms again, without strain. Each method has its own lattice and elastic constants, and its cutoff's middle is 570 eV in r²SCAN, 510 eV in HSE06 and 510 eV in PBEsol. Each relaxed cell was searched for lower electronic states. A strained one starts from the unstrained structure and magnetic order, so another form may come lower under strain. Dipoles come from the stress less the perfect supercell's, averaged over the defect's own symmetry. Charged formation energies have Kumagai and Oba's correction, with r²SCAN's static permittivity and its slope in the strain. Their dipoles take the band edge's own slope, in place of the program's estimated offset. A barrier is a plain difference of energies.", "known_error": "This kind missed its check against measurements. The main methods missed five measured migration volumes, all small, by 93% of their mean size on average. Only one was in a host with a gap, germanium, where r²SCAN has the right sign but over twice the size. No saddle's anisotropy was checked. A migration volume can depend on the supercell's size, mostly in oxides and Ge. In r²SCAN a larger supercell changed 13 of 77 migration volumes by over 10% and 0.5 Å³, with a median of 19% among those. Ten of them were among the 32 in oxides, and two among the five in Ge.", "definitions": "Strain and stress are positive in tension. The conventional cell's a lies along x and its b in the plane of x and y, and tensors are listed as xx, yy, zz, yz, xz and xy. The elastic dipole is minus the formation energy's slope in the strain, with the atoms' chemical potentials fixed. The relaxation volume is that energy's slope in the pressure, where 1 Å³ is 6.24 meV/GPa. It's the crystal's change of volume at a fixed number of sites. An atom's listed neighbours are only its nearest, and may leave out bonds that are over about a tenth longer. A charged defect's values depend on where its electrons go, and have the Fermi level tied to the valence band's top unless they name the conduction band. Where a strain splits either edge, dipoles and slopes take its mean. In this host two valleys of the valence band's top are nearly level, so its slope is a blend of theirs. The barrier is the saddle's energy over the lowest form's, which needn't lie beside it, and leaves out the defect's formation. The migration dipole is the saddle's less the mean over the lowest form's orientations, and a positive migration volume means that pressure raises the barrier. Under biaxial strain the crystal is a film on the named plane with a free face, and under uniaxial stress a bar along the named direction with free sides, both by linear elasticity. Slopes are for the printed orientation under each equivalent plane or direction. The series takes at each sign the one that lowers the energy most, as if the defect could turn, and does so for the form and the saddle separately, so it gives the easiest copy of this hop, which needn't be enough for long-range travel. The barrier's slopes hold only while a strain splits the lowest form's orientations by less than kT.", "notes": ["In its lowest form the added Br has taken a site of O, and the atom between the sites is the O that it ousted.", "This charge needn't be the stable one at a given Fermi level.", "Without strain, one such path runs only within one plane, or any equivalent one, and the search found none as low that spreads further."], "host_crystal": {"space_group": "P-3m1", "a_b_c_Å": {"r²SCAN": [3.935, 3.935, 6.127], "HSE06": [3.919, 3.919, 6.139], "PBEsol": [3.906, 3.906, 6.041]}, "volume_per_atom_Å3": {"r²SCAN": 16.43, "HSE06": 16.33, "PBEsol": 15.97}, "bulk_modulus_GPa": {"r²SCAN": 116, "HSE06": 117, "PBEsol": 117}, "elastic_constants_in_r²SCAN_GPa": {"C11": 212, "C12": 127, "C13": 85, "C14": 31, "C24": -31, "C33": 134, "C44": 64, "C56": 31, "C66": 43}, "band_gap_eV": {"r²SCAN": 4.23, "HSE06": 5.28, "PBEsol": 3.77}, "gap_under_pressure_meV_per_GPa": {"r²SCAN": 1.8, "HSE06": 5.2, "PBEsol": 2.1}}, "lowest_form": {"charge": 1, "net_spin_μB": 0, "structure_in_r²SCAN": {"point_group_within_0.1_Å": "1", "in_words": "One Br has 6 La at 2.95 to 2.97 Å and 7 O at 3.15 to 3.29 Å, and lies on a site of O, which in the perfect crystal has 6 neighbours at a mean 2.73 Å. One O lies between the sites, with 1 O at 1.46 Å and 3 La at 2.46 to 2.57 Å. The host's other largest moves are O by 0.65 Å and La by 0.32 Å.", "nearest_atoms_Å": ["O 0.69 -1.48 0.18", "Br -0.69 1.48 -0.18", "O 1.69 -2.22 -0.59", "La 1.39 0.39 1.60", "La -0.79 -3.02 1.42", "La -0.71 -0.94 -1.90", "O -0.75 -0.69 2.16", "La 1.41 2.68 -1.85", "La -2.81 0.28 1.49", "La -2.80 2.69 -1.86", "La -0.71 3.94 1.49", "O -2.62 2.61 2.04", "O -0.70 3.69 -2.44", "O -2.62 0.36 -2.43", "O 1.24 0.35 -2.44", "O 1.22 2.68 2.10"]}, "Bader_charges_and_volumes_in_r²SCAN": "Br -0.70 e and 24.4 Å³; O -0.75 e and 11.3 Å³; the perfect host's La +2.09 e and 18.8 Å³; the perfect host's O -1.39 e and 14.8 Å³", "elastic_dipole_eV": {"r²SCAN": [26.4, 25.6, 27.9, 2.5, -3.4, 0.2], "HSE06": [27.2, 25.6, 27.5, 2.3, -3.5, -0.2], "PBEsol": [26.6, 26.2, 26.4, 2.4, -3.2, 0.5]}, "relaxation_volume_Å3": {"r²SCAN": 37.6, "HSE06": 37.0, "PBEsol": 36.2}, "relaxation_volume_with_the_Fermi_level_at_the_conduction_band_Å3": {"r²SCAN": 37.9, "HSE06": 37.9, "PBEsol": 36.5}}, "saddle": {"charge": 1, "net_spin_μB": 0, "structure_in_r²SCAN": {"point_group_within_0.1_Å": "1", "in_words": "One Br lies between the sites, with 1 O at 1.86 Å, 1 La at 2.71 Å and 1 La at 2.90 Å. The host's other largest moves are O by 1.09 Å, La by 0.84 Å, O by 0.59 Å and La by 0.50 Å.", "nearest_atoms_Å": ["Br 0.00 0.00 0.00", "O 0.62 1.38 1.09", "La -1.89 0.30 1.93", "O -1.50 0.25 -2.36", "La 0.58 1.52 -2.40"]}, "Bader_charges_and_volumes_in_r²SCAN": "Br +0.16 e and 19.9 Å³", "elastic_dipole_eV": {"r²SCAN": [25.6, 16.5, 24.6, -1.4, -2.5, 1.8], "HSE06": [26.7, 17.4, 24.5, -1.5, -2.5, 2.0], "PBEsol": [25.7, 16.6, 23.0, -1.2, -2.7, 1.5]}, "relaxation_volume_Å3": {"r²SCAN": 32.2, "HSE06": 32.3, "PBEsol": 30.6}, "relaxation_volume_with_the_Fermi_level_at_the_conduction_band_Å3": {"r²SCAN": 32.5, "HSE06": 33.1, "PBEsol": 31.0}}, "hop": {"largest_moves_between_its_ends": "Br by (-0.3, 1.3, -0.4) Å and O by (-0.1, -0.1, 1.0) Å", "barrier_eV": {"r²SCAN": 2.46, "HSE06": 2.7, "PBEsol": 2.17}, "migration_dipole_eV": {"r²SCAN": [-0.4, -9.5, -3.3, -1.4, -2.5, 1.8], "HSE06": [0.3, -9.1, -2.9, -1.5, -2.5, 2.0], "PBEsol": [-0.7, -9.8, -3.4, -1.2, -2.7, 1.5]}, "migration_volume_Å3": {"r²SCAN": -5.4, "HSE06": -4.7, "PBEsol": -5.5}, "slopes_of_the_barrier": {"meV_per_%_of_biaxial_strain": {"(0 0 1)": {"r²SCAN": 57, "HSE06": 52, "PBEsol": 62}}, "meV_per_%_of_strain_under_uniaxial_stress": {"[1 0 0]": {"r²SCAN": -74, "HSE06": -83, "PBEsol": -69}, "[1 1 0]": {"r²SCAN": 12, "HSE06": 5, "PBEsol": 15}, "[0 1 0]": {"r²SCAN": 95, "HSE06": 105, "PBEsol": 92}}}, "classical_rates_with_an_assumed_prefactor_of_1e13_per_s": {"at_400_°C": {"log10_of_hops_per_s": {"r²SCAN": -5.4, "HSE06": -7.2, "PBEsol": -3.3}, "factor_at_1_GPa_of_pressure": {"r²SCAN": 1.8, "HSE06": 1.7, "PBEsol": 1.8}, "range_of_the_methods_in_decades": 3.9}}}, "agreement_of_the_methods": "Each of the defect's volumes and slopes has 3 methods. Of the 9 that aren't close to zero, they agree on every sign, and their range is a median 12% of the largest size.", "series_in_r²SCAN": {"hydrostatic_pressure": {"volume_change_%": [-1.5, 0.0, 1.5], "pressure_GPa": [1.79, 0.0, -1.68], "lowest_form": {"mean_distance_from_Br_to_its_6_nearest_La_Å": [2.941, 2.958, 2.975]}, "saddle": {"mean_distance_from_Br_to_its_1_nearest_O_Å": [1.858, 1.862, 1.866]}, "barrier_eV": [2.398, 2.462, 2.515]}, "biaxial_strain_on_(0 0 1)": {"strain_%": [-2.0, -1.0, 0.0, 1.0, 2.0], "stress_GPa": [-5.02, -2.41, 0.0, 2.2, 4.2], "volume_change_per_unit_strain": 0.73, "lowest_form": {"mean_distance_from_Br_to_its_6_nearest_La_Å": [2.946, 2.951, 2.958, 2.966, 2.974]}, "saddle": {"mean_distance_from_Br_to_its_1_nearest_O_Å": [1.849, 1.856, 1.862, 1.865, 1.867]}, "barrier_eV": [2.304, 2.394, 2.462, 2.507, 2.528]}, "uniaxial_stress_along_[1 0 0]_unless_another_is_named": {"strain_%": [-1.0, 0.0, 1.0], "stress_GPa": [-0.89, 0.0, 0.87], "volume_change_per_unit_strain": 0.14, "lowest_form": {"direction": ["[0 1 0]", null, "[1 1 0]"], "mean_distance_from_Br_to_its_6_nearest_La_Å": [2.957, 2.958, 2.96]}, "saddle": {"direction": ["[0 1 0]", null, "[1 0 0]"], "mean_distance_from_Br_to_its_1_nearest_O_Å": [1.853, 1.862, 1.858]}, "barrier_eV": [2.377, 2.462, 2.411]}}, "run_times": ["r²SCAN relaxation and search for lower states of the perfect supercell, in the DFT code (120 atoms): 177 s on 8 vCPUs (AMD EPYC).", "r²SCAN relaxation and search for lower states, in the DFT code (121 atoms): 310 s on 8 vCPUs (AMD EPYC 9755).", "r²SCAN relaxations and searches for lower states under strain of the perfect supercell, in the DFT code, 5 runs (120 atoms): 315 to 698 s each on 8 vCPUs (AMD EPYC).", "r²SCAN relaxations and searches for lower states under strain, in the DFT code (121 atoms): 1,919 s on 8 vCPUs (Intel Xeon).", "r²SCAN saddle search and search for lower states, in the DFT code (121 atoms): 939 s on 8 vCPUs (AMD EPYC 9755).", "r²SCAN saddle searches and searches for lower states under strain, in the DFT code (121 atoms): 1,599 s on 8 vCPUs (Intel Xeon).", "HSE06 relaxation and search for lower states of the perfect supercell, in the DFT code (120 atoms): 48 s on one H200.", "HSE06 relaxation and search for lower states, in the DFT code (121 atoms): 34 s on one H100.", "HSE06 saddle search and search for lower states, in the DFT code (121 atoms): 45 s on one H100.", "PBEsol relaxation and search for lower states of the perfect supercell, in the DFT code (120 atoms): 154 s on 8 vCPUs (AMD EPYC).", "PBEsol relaxation and search for lower states, in the DFT code (121 atoms): 237 s on 8 vCPUs (AMD EPYC 9755).", "PBEsol saddle search and search for lower states, in the DFT code (121 atoms): 790 s on 8 vCPUs (AMD EPYC 9755)."]}